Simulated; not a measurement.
{"formula": "Ni5Pt", "space_group": "Cm", "property": "Bader charges", "method": {"name": "r²SCAN, with Bader's analysis of the density", "program": "our DFT code", "known_error": "In our tests on over 100 crystals, our DFT code's and VASP's mean charges of an element differed by 0.01 e in the median, and by about 0.3 e at most, in perchlorates, where our DFT code's match a calculation with all the electrons."}, "notes": ["Sites are numbered by element in the order of the structure's list, and are given only where an element's atoms differ by 0.05 e or more.", "A Bader charge is not an oxidation state: in a salt it's usually smaller, and in an alloy it also counts how the atoms share the space.", "Our own script averages the atoms' charges, and gives any maximum of the density on a bond between two like atoms of a non-metal or metalloid to those atoms.", "Electrons between the atoms, as in an electride, count as an atom's unless the density has a maximum there.", "The values leave out spin–orbit coupling.", "The remaining notes are on the crystal's structure and ground state.", "r²SCAN can give a metal moments that are too large, or that the real one lacks, and can choose the wrong order."], "caution": "The crystal's structure or ground state is in some doubt; see the notes after the results.", "values": {"mean_charges_e": {"Ni": 0.11, "Pt": -0.55}, "charges_of_unlike_sites_e": {"Ni1": 0.17, "Ni2": 0.11, "Ni3": 0.09, "Ni4": 0.1, "Ni5": 0.08}, "mean_basin_volumes_Å3": {"Ni": 10.6, "Pt": 16.0}}, "structure": {"cell": {"a": 9.32, "b": 2.591, "c": 5.962, "beta": 106.33}, "sites": [["Ni", "2a", 0, 0, 0], ["Ni", "2a", 0.0489, 0, 0.5748], ["Ni", "2a", 0.343, 0, 0.6491], ["Ni", "2a", 0.3891, 0, 0.2665], ["Ni", "2a", 0.6694, 0, 0.3304], ["Pt", "2a", 0.7163, 0, 0.9209]], "relaxed_in": "r²SCAN", "starting_structure": "a calculated one from the Alexandria database"}, "ground_state": {"method": "r²SCAN", "program": "our DFT code", "energy_above_hull_meV_per_atom": 77, "magnetic_order": "ferromagnetic"}, "notes_on_the_results": {"notes": ["The remaining notes are on the crystal's structure and ground state.", "Another structure of this formula, one from Alexandria in space group Cmmm, lies 69 meV per atom below the crystal."]}, "run_times": {"this_property": ["Our DFT code, r²SCAN single point with Bader charges (6 atoms, 1,536 k-points, spin-polarised): 2.2 min on 16 vCPUs (AMD EPYC)."]}}